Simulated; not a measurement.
{"formula": "Ag2O", "space_group": "Cmcm", "property": "band gap", "method": {"name": "HSE06, without phonons or spin–orbit coupling, but for the values that name the coupling", "program": "dft", "known_error": "In our tests on 80 compounds of Cu or Ag, HSE06 missed the measured gap by 0.35 eV on average, and was usually too narrow."}, "notes": ["Coordinates of k are in the reciprocal axes of the conventional cell."], "structure": {"cell": {"a": 4.432, "b": 5.726, "c": 7.445}, "sites": [["Ag", "4a", 0, 0, 0], ["Ag", "4c", 0, 0.3985, 0.25], ["O", "4c", 0, 0.8259, 0.25]], "relaxed_in": "r²SCAN", "starting_structure": "a calculated one from the Open Quantum Materials Database"}, "values": {"band_gap_eV": 0.86, "gap_type": "indirect", "valence_top_at": "zone-boundary point k = (0.5, 0.5, 0)", "conduction_bottom_at": "Γ", "least_direct_gap_eV": 1.99, "least_direct_gap_at": "Γ", "band_gap_with_spin_orbit_eV": 0.84}, "measured": ["Measured on Ag2O (Pn-3m): band gap 1.2 eV.", "Measured on Ag2O (Pn-3m): band gap 1.46 eV (p-type).", "Measured on Ag2O (Pn-3m): band gap 1.4 eV.", "Measured on Ag2O (Pn-3m): band gap 1.2 eV (300 K).", "Measured on Ag2O (Pn-3m): band gap 1.2 eV (approximate value)."], "ground_state": {"method": "r²SCAN", "program": "dft", "energy_above_hull_meV_per_atom": 29, "band_gap_eV": 0.27, "magnetic_order": "none"}, "notes_on_the_results": {"notes": ["The gap with spin–orbit coupling is HSE06's, less the 0.02 eV that the coupling takes from the gap in r²SCAN on this structure.", "The remaining notes are on the crystal's structure and ground state.", "The crystal lies 29 meV per atom above another structure of this formula, a measured one (COD 1010486) in space group Pn-3m."]}, "run_times": {"this_property": ["HSE06 single point with band energies (6 atoms, 144 k-points, bands at 3 k-points): 15 s on 16 vCPUs (Intel Xeon).", "HSE06 single point (6 atoms, 144 k-points): 16 s on 16 vCPUs (Intel Xeon).", "r²SCAN+SOC single point with band energies (6 atoms, 144 k-points, with a search for the band edges over many further k-points): 9 s on 16 vCPUs (Intel Xeon).", "Together these used 11 vCPU-minutes.", "Of these, the runs added for a study of the band edges with spin–orbit coupling (methods run: r²SCAN+SOC) used 2.4 vCPU-minutes.", "A calculation may also rest on runs that weren't added for it."]}}